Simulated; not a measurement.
{"formula": "LiInCl2", "space_group": "Ima2", "property": "relaxed structure and formation energy", "method": {"name": "r²SCAN+rVV10", "program": "dft"}, "notes": ["A learned potential took the relaxation's first steps, and DFT finished it. No distortion of lower symmetry was looked for, except any that an order of spins or orbitals brings, so the crystal may be unstable against one.", "The hull is built from a list of measured and predicted phases of these elements, in the same method. Most of those were relaxed by a learned potential and then loosely by DFT, which in a few left the potential's cell as it was.", "A label such as Cl1 counts that element's sites, in the structure's order.", "The formation energy is relative to bcc Li, fcc In and Cl₂ molecules.", "The gap of a halide in r²SCAN+rVV10 is typically 25 to 35% too narrow, by our tests."], "structure": {"cell": {"a": 6.943, "b": 9.274, "c": 6.223}, "sites": [["Li", "4b", 0.25, 0.1355, 0], ["In", "4b", 0.25, 0.6484, 0.0523], ["Cl", "4a", 0, 0, 0.8471], ["Cl", "4b", 0.25, 0.1284, 0.3702]], "relaxed_in": "r²SCAN+rVV10", "before_relaxation": {"source": "a calculated one from the Alexandria database", "space_group": "Pna2_1", "cell": {"a": 7.177, "b": 9.603, "c": 6.413}, "sites": [["Li", "4a", 0.0015, 0.1164, 0], ["In", "4a", 0.0124, 0.615, 0.05], ["Cl", "4a", 0.0072, 0.1147, 0.3668], ["Cl", "4a", 0.2486, 0.2525, 0.854]]}}, "values": {"formation_energy_eV_per_atom": -1.534, "energy_above_hull_meV_per_atom": 34, "cohesive_energy_eV_per_atom": 3.26, "band_gap_eV": 2.31, "gap_is_direct": false, "least_direct_gap_eV": 2.39, "density_g_per_cm3": 3.19, "volume_Å3_per_atom": 25.04, "magnetic_order": "none", "dimensions_of_bonding": 3, "is_polar": true, "nearest_neighbours_Å": {"Li–Cl": 2.3, "In–Cl": 2.81}, "neighbours": {"Li": "4 Cl (1 at 2.30, 1 at 2.33 and 2 at 2.34 Å) [LiCl₄ tetrahedron, angles 96 to 113°]", "In": "3 Cl (1 at 2.81 and 2 at 2.88 Å) and 2 In at 3.64 Å [InCl₃, with angles of 74 and 80°]", "Cl1": "2 Li at 2.34 Å (132° apart) and 2 In at 2.88 Å", "Cl2": "2 Li at 2.30 and 2.33 Å (109° apart) and 1 In at 2.81 Å"}, "shortest_distances_of_other_pairs_Å": {"Li–Li": 3.77, "Li–In": 3.83}, "lowest_mixture_of_other_formulas": [{"formula": "LiCl", "space_group": "Fm-3m", "share_of_atoms": 0.5, "formation_energy_eV_per_atom": -2.126, "structure_is_from": "the Materials Project"}, {"formula": "In7Cl9", "space_group": "Pa-3", "share_of_atoms": 0.444, "formation_energy_eV_per_atom": -1.137, "structure_is_from": "the Materials Project"}, {"formula": "In", "share_of_atoms": 0.056}], "energy_above_that_mixture_meV_per_atom": 34}, "notes_on_the_results": {"notes": ["The crystal's relaxation began in space group Pna2_1 with 16 atoms in the primitive cell, and ended within 0.03 Å of the higher symmetry of space group Ima2.", "Through its 4 Cl, Li shares an edge with 1 In, and corners with 4 Li (Li–Cl–Li 109 to 132°) and 4 In. Through its 3 Cl, In shares an edge with 1 Li, and corners with 4 Li and 2 In (In–Cl–In 101°).", "No other structure of this formula was found to lie lower.", "No moments survive from a start with parallel spins.", "The band gap is indirect, from a point near k = (0.68, 0, 0) to the zone-boundary point k = (0, 1, 0). At their nearest, the two edges' k-points lie 0.29 Å⁻¹ apart. The least direct gap lies at the zone-boundary point k = (0, 1, 0). Here k is in the reciprocal axes of the conventional cell."], "on_the_method": {"known_error": "On compounds with a large volume per atom in our tests, it missed measured formation enthalpies by 0.06 eV per atom and volumes by 1.7% on average. Its competing phases and elements may have used any of our builds. Put on one zero, their energies agreed within 0.13 meV per atom in nine of ten, but about one magnetic run in fifty ended in another state."}}, "run_times": {"relaxation_and_ground_state": ["The learned potential PET-MAD, first guess at the structure, which DFT may not use (16 atoms): 13 s on 4 vCPUs (Intel Xeon).", "r²SCAN+rVV10 single point (16 atoms, 24 k-points, spin-polarised): 3 s on one H100 GPU.", "r²SCAN+rVV10 single point, 2 runs (8 atoms): 9 s (192 k-points) and 10 s (48 k-points, spin-polarised) on 4 vCPUs (AMD EPYC).", "r²SCAN+rVV10 relaxation, 2 runs: 10 s (8 atoms, 48 k-points, 2 steps) and 31 s (16 atoms, 24 k-points, 7 steps) on 4 vCPUs (Intel Xeon 6975P-C).", "r²SCAN+rVV10 relaxation (16 atoms, 96 k-points, 2 steps): 25 s on 16 vCPUs (AMD EPYC).", "r²SCAN+rVV10 single point with band energies (8 atoms, 48 k-points, bands at 71 k-points): 4 s on 16 vCPUs (AMD EPYC).", "r²SCAN+rVV10 single point with band energies (8 atoms, 48 k-points, bands at 11 k-points): 4 s on 4 vCPUs (AMD EPYC 9R45).", "Together these used 13 vCPU-minutes and 3 s of an H100."]}}